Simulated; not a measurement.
{"formula": "Li3Mn(PO4)2", "space_group": "C2/c", "property": "refractive index and optical absorption", "method": {"name": "r²SCAN+U by independent particles, moved to HSE06's gap, without excitons, local fields, phonons or spin–orbit coupling", "program": "dft", "known_error": "We have no test on magnets, and in our tests on 54 other crystals with direct gaps over 1.2 eV, it missed the refractive index measured below the gap by 3% on average."}, "notes": ["In a magnet one shift for all transitions is crude, and those within an ion's own shell, which colour many such crystals, are missing.", "The onsets share the error of HSE06's gap. In our tests on 44 magnetic insulators of 3d metals, HSE06 missed the measured gap, mostly an edge of absorption, by 0.7 eV on average, and was usually too wide.", "Coordinates of k are in the reciprocal axes of the conventional cell.", "The remaining notes are on the crystal's structure and ground state.", "In our tests on oxides, the gap in r²SCAN with a U missed measured ones by 0.5 eV on average, and was about as often too wide as too narrow.", "r²SCAN+U can choose the wrong magnetic order, or give one to a crystal that really has none."], "caution": "The crystal's structure or ground state is in some doubt; see the notes after the results.", "structure": {"cell": {"a": 8.868, "b": 4.66, "c": 13.638, "beta": 99.76}, "sites": [["Li", "4e", 0, 0.0146, 0.25], ["Li", "8f", 0.1672, 0.4931, 0.6643], ["Mn", "4a", 0, 0, 0], ["P", "8f", 0.1569, 0.4952, 0.3833], ["O", "8f", 0.0379, 0.264, 0.8586], ["O", "8f", 0.1099, 0.3196, 0.4683], ["O", "8f", 0.1676, 0.3004, 0.294], ["O", "8f", 0.1843, 0.1418, 0.0839]], "relaxed_in": "r²SCAN+U (U = 1.7 eV on Mn)", "starting_structure": "a calculated one from the Alexandria database"}, "values": {"refractive_index_at_long_wavelengths": 1.72, "electronic_permittivity": 2.96, "refractive_index_at_589_nm": 1.75, "refractive_index_at_589_nm_by_polarisation": {"at 8° from c": 1.69, "along b": 1.74, "nearly perpendicular to the bc plane": 1.81}, "birefringence_at_long_wavelengths": 0.1, "birefringence_at_589_nm": 0.116, "abbe_number": 35, "onset_of_direct_absorption_at_1_per_μm_eV": 3.79, "onset_above_band_gap_eV": 0.19, "onset_of_direct_absorption_at_10_per_μm_eV": 4.84, "direct_absorption_at_589_nm_per_μm": 0, "efficiency_of_an_ideal_solar_cell_0.5_μm_thick_by_direct_absorption_percent": 0.3}, "ground_state": {"method": "r²SCAN+U", "program": "dft", "energy_above_hull_meV_per_atom": 19, "magnetic_order": "ferromagnetic", "kind_of_order_is_decided_in_this_method": false}, "notes_on_the_results": {"notes": ["Every transition is moved up by 1.58 eV, which makes the least direct gap 3.62 eV, as in HSE06. That is also its band gap, to within 0.02 eV.", "The transition across r²SCAN+U's least direct gap, at the zone-boundary point k = (0.5, 0.5, 0), is forbidden or nearly so: its Kane energy 2|p|²/m is under 0.01 eV. No transition at that point up to 3.0 eV higher has a mean Kane energy of 1 eV.", "Some polarisation reaches 1 per μm at 3.75 eV, and each has done so by 4.10 eV. But they don't all reach it at once until 4.35 eV.", "Up to 11 eV, the mean ε₂, smoothed by 0.1 eV, has peaks of 1.4 at 5.1 eV, 1.9 at 6.7 eV, 1.1 at 7.7 eV and 1.1 at 8.5 eV.", "The remaining notes are on the crystal's structure and ground state.", "The magnetic order is undecided, since the lowest states are too close to rank with confidence.", "The gap depends on the order: in r²SCAN+U and on the same k-points, another state, with opposed spins and no net moment, has a gap that is 0.06 eV wider."]}, "run_times": {"this_property": ["HSE06 single point with band energies (28 atoms, 30 k-points, bands at 4 k-points, spin-polarised): 47 s on 16 vCPUs (Intel Xeon).", "r²SCAN+U single point with independent-particle optics (28 atoms, 192 k-points, 164 bands, k·p interpolation between the k-points, spin-polarised): 1.7 min on 16 vCPUs (Intel Xeon).", "r²SCAN+U single point with independent-particle optics (28 atoms, 192 k-points, 1 k-point for the optics, 47 empty bands, spin-polarised): 86 s on 16 vCPUs (Intel Xeon).", "Together these used 63 vCPU-minutes."]}}